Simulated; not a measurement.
{"formula": "NbRu3Al2", "space_group": "P4/mmm", "property": "relaxed structure and formation energy", "method": {"name": "r²SCAN", "program": "dft", "known_error": "On alloys and other crystals with few anions or none in our tests, it missed measured formation enthalpies by 0.05 eV per atom and volumes by 1.5% on average. Its competing phases and elements may have used any of our builds. Put on one zero, their energies agreed within 0.13 meV per atom in nine of ten, but about one magnetic run in fifty ended in another state."}, "notes": ["A learned potential took the relaxation's first steps, and DFT finished it. No distortion of lower symmetry was looked for, except any that an order of spins or orbitals brings, so the crystal may be unstable against one.", "The hull is built from a list of measured and predicted phases of these elements, in the same method. Most of those were relaxed by a learned potential and then loosely by DFT, which in a few left the potential's cell as it was.", "In our tests the cohesive energies of 22 transition metals missed by 0.4 eV per atom on average, and a compound carries its elements' errors in proportion.", "The states at the Fermi level are averaged over about 0.1 eV.", "A label such as Ru1 counts that element's sites, in the structure's order.", "The formation energy is relative to bcc Nb, hcp Ru and fcc Al.", "Our list of phases has no other structure of this formula, so none was compared."], "values": {"formation_energy_eV_per_atom": -0.678, "energy_above_hull_meV_per_atom": 63, "cohesive_energy_eV_per_atom": 6.1, "band_gap_eV": 0.0, "states_at_fermi_level_per_eV_per_atom": 0.34, "unenhanced_sommerfeld_coefficient_mJ_per_K2_per_mol_of_atoms": 0.8, "density_g_per_cm3": 8.77, "volume_Å3_per_atom": 14.2, "magnetic_order": "none", "dimensions_of_bonding": 3, "is_polar": false, "nearest_neighbours_Å": {"Ru–Al": 2.59, "Nb–Ru": 2.66}, "neighbours": {"Nb": "8 Ru at 2.66 Å, 4 Nb at 3.08 Å and 2 Al at 3.10 Å", "Ru1": "8 Al at 2.59 Å and 6 Ru (2 at 2.97 and 4 at 3.08 Å)", "Ru2": "4 Nb at 2.66 Å, 4 Al at 2.68 Å and 6 Ru (1 at 2.97 and 5 at 3.08 Å)", "Al": "8 Ru (4 at 2.59 and 4 at 2.68 Å), 5 Al (1 at 2.81 and 4 at 3.08 Å) and 1 Nb at 3.10 Å"}, "lowest_mixture_of_other_formulas": [{"formula": "NbRu6Al5", "space_group": "Immm", "share_of_atoms": 0.5, "formation_energy_eV_per_atom": -0.734, "structure_is_from": "Alexandria"}, {"formula": "Ru2NbAl", "space_group": "Fm-3m", "share_of_atoms": 0.5, "formation_energy_eV_per_atom": -0.749, "structure_is_from": "the Materials Project"}], "energy_above_that_mixture_meV_per_atom": 63}, "structure": {"cell": {"a": 3.075, "c": 9.008}, "sites": [["Nb", "1a", 0, 0, 0], ["Ru", "1d", 0.5, 0.5, 0.5], ["Ru", "2h", 0.5, 0.5, 0.1707], ["Al", "2g", 0, 0, 0.3442]], "relaxed_in": "r²SCAN", "before_relaxation": {"source": "a calculated one from the Alexandria database", "space_group": "P4/mmm", "cell": {"a": 3.105, "c": 9.029}, "sites": [["Nb", "1a", 0, 0, 0], ["Ru", "1d", 0.5, 0.5, 0.5], ["Ru", "2h", 0.5, 0.5, 0.1716], ["Al", "2g", 0, 0, 0.3441]]}}, "notes_on_the_results": {"notes": ["No lower state came from starting with parallel or opposed spins."]}, "run_times": {"relaxation_and_ground_state": ["The learned potential PET-MAD, first guess at the structure, which DFT may not use (6 atoms): 9 s on 4 vCPUs (AMD EPYC).", "r²SCAN single point, 12 runs: from 5 s (6 atoms, 392 k-points, light settings) to 26 s (12 atoms, 192 k-points, spin-polarised, light settings) on 4 vCPUs, summing to 2.1 min.", "r²SCAN relaxation (6 atoms, 432 k-points, 5 steps): 10 s on 4 vCPUs (AMD EPYC).", "r²SCAN relaxation (6 atoms, 1,014 k-points, 3 steps): 7 s on 16 vCPUs (AMD EPYC).", "r²SCAN single point with band energies (6 atoms, 486 k-points, bands at 234 k-points): 11 s on 4 vCPUs (AMD EPYC).", "Together these used 12 vCPU-minutes."]}}